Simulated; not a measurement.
{"formula": "TaFe2Ni9", "space_group": "P4/mmm", "property": "altermagnetism and spin splitting", "method": {"name": "r²SCAN", "program": "dft", "known_error": "Its classing of a given order agreed with a second analysis for all 137 antiferromagnets in our tests, so it is as sure as the calculated order and structure."}, "notes": ["These values belong to the calculated collinear order, which may well not be the real one, and another order would have others.", "The values leave out spin–orbit coupling.", "The remaining notes are on the crystal's structure and ground state.", "r²SCAN puts the magnetic metals Cr, Fe and Co too low in energy beside many of their compounds, so one that has been made can seem unstable, most of all where that element is among its competing phases.", "r²SCAN can give a metal moments that are too large, or that the real one lacks, and can choose the wrong order."], "caution": "The crystal's structure or ground state is in some doubt; see the notes after the results.", "values": {"is_altermagnet": false, "largest_spin_moment_within_a_sphere_μB": 3.28}, "structure": {"cell": {"a": 3.564, "c": 10.631}, "sites": [["Ta", "1a", 0, 0, 0], ["Fe", "2g", 0, 0, 0.3398], ["Ni", "1c", 0.5, 0.5, 0], ["Ni", "2e", 0, 0.5, 0.5], ["Ni", "2h", 0.5, 0.5, 0.3362], ["Ni", "4i", 0, 0.5, 0.1728]], "relaxed_in": "r²SCAN", "starting_structure": "a calculated one from the Alexandria database"}, "ground_state": {"method": "r²SCAN", "program": "dft", "energy_above_hull_meV_per_atom": 25, "magnetic_order": "antiferromagnetic", "kind_of_order_is_decided_in_this_method": false}, "notes_on_the_results": {"notes": ["In the calculated order, spins are parallel out to 7.13 Å, and opposed in all of the Ni3–Ni3 pairs at 7.15 Å and in all of the Fe–Fe pairs at 7.23 Å. That leaves out the Ni atoms with smaller moments. An element's sites are numbered as they come in the structure. The real crystal's pattern can be another.", "It isn't an altermagnet, since a translation takes one spin's atoms to the other's, which makes the two spins' bands the same at every k-point. None of the orders that were searched is one.", "The remaining notes are on the crystal's structure and ground state.", "The magnetic order is undecided, since the lowest states are too close to rank with confidence."]}}